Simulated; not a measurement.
{"formula": "BaGdCuFeO5", "space_group": "P4mm", "property": "relaxed structure and formation energy", "method": {"name": "r²SCAN+U (U = 2.5 eV on Fe)", "program": "dft", "known_error": "On oxides and halides with a U in our tests, it missed measured formation enthalpies by 0.03 eV per atom and volumes by 1% on average. Its competing phases and elements may have used any of our builds. Put on one zero, their energies agreed within 0.13 meV per atom in nine of ten, but about one magnetic run in fifty ended in another state."}, "notes": ["A learned potential took the relaxation's first steps, and DFT finished it. No distortion of lower symmetry was looked for, except any that an order of spins or orbitals brings, so the crystal may be unstable against one.", "The hull is built from a list of measured and predicted phases of these elements, in the same method. Most of those were relaxed by a learned potential and then loosely by DFT, which in a few left the potential's cell as it was.", "The energies of the metals with a U, and of O₂, F₂ and Cl₂, each have a shift that is fitted to measured formation enthalpies.", "A label such as O1 counts that element's sites, in the structure's order.", "Our list of phases has no other structure of this formula, so none was compared.", "r²SCAN binds monovalent Cu in oxides too weakly against divalent Cu and the metal, by about 0.1 eV for each Cu atom in our test against measurement. So it makes Cu₂O unstable against CuO and Cu, though the real one is stable.", "Its gap is called direct or indirect in the zone of the magnetic cell, which is twice as large as the crystal's primitive cell and folds its bands.", "r²SCAN+U can choose the wrong magnetic order, or give one to a crystal that really has none."], "caution": "Some of these results are doubtful; see the notes after them.", "values": {"formation_energy_eV_per_atom": -2.458, "energy_above_hull_meV_per_atom": 0, "band_gap_eV": 0.45, "gap_is_direct": false, "least_direct_gap_eV": 1.19, "density_g_per_cm3": 7.0, "volume_Å3_per_atom": 13.03, "magnetic_order": "antiferromagnetic", "kind_of_order_is_decided_in_this_method": true, "net_moment_μB_per_formula_unit": 0.0, "dimensions_of_bonding": 3, "is_polar": true, "nearest_neighbours_Å": {"Fe–O": 1.85, "Cu–O": 1.95, "Gd–O": 2.4, "Ba–O": 2.77}, "neighbours": {"Ba": "12 O (4 at 2.77, 4 at 2.91 and 4 at 3.34 Å) [distorted BaO₁₂ cuboctahedron]", "Gd": "8 O (4 at 2.40 and 4 at 2.44 Å) [GdO₈ cube]", "Cu": "5 O (4 at 1.95 and 1 at 2.35 Å) [CuO₅ square pyramid]", "Fe": "5 O (1 at 1.85 and 4 at 2.00 Å) [FeO₅ square pyramid]", "O1": "1 Fe at 1.85 Å, 1 Cu at 2.35 Å (Fe–O–Cu 180°) and 4 Ba at 2.77 Å", "O2": "2 Cu at 1.95 Å (170° apart), 2 Gd at 2.44 Å and 2 Ba at 2.91 Å", "O3": "2 Fe at 2.00 Å (151° apart), 2 Gd at 2.40 Å and 2 Ba at 3.34 Å"}, "shortest_distances_of_other_pairs_Å": {"Gd–Cu": 3.21, "Gd–Fe": 3.35, "Ba–Cu": 3.39, "Ba–Fe": 3.52, "Cu–Fe": 3.58, "Ba–Gd": 3.65, "Ba–Ba": 3.88, "Gd–Gd": 3.88, "Cu–Cu": 3.88, "Fe–Fe": 3.88}, "lowest_mixture_of_other_formulas": [{"formula": "BaGdFeO4", "space_group": "Pnma", "share_of_atoms": 0.778, "formation_energy_eV_per_atom": -2.909, "structure_is_by_analogy": true}, {"formula": "CuO", "space_group": "C2/c", "share_of_atoms": 0.222, "formation_energy_eV_per_atom": -0.845, "structure_is_from": "the Materials Project"}], "energy_above_that_mixture_meV_per_atom": -8}, "structure": {"cell": {"a": 3.88, "c": 7.786}, "sites": [["Ba", "1a", 0, 0, 0], ["Gd", "1a", 0, 0, 0.4693], ["Cu", "1b", 0.5, 0.5, 0.2561], ["Fe", "1b", 0.5, 0.5, 0.7163], ["O", "1b", 0.5, 0.5, 0.9536], ["O", "2c", 0.5, 0, 0.2789], ["O", "2c", 0.5, 0, 0.6516]], "relaxed_in": "r²SCAN+U (U = 2.5 eV on Fe)", "before_relaxation": {"source": "a calculated one from the Alexandria database", "space_group": "P4mm", "cell": {"a": 3.913, "c": 8.004}, "sites": [["Ba", "1a", 0, 0, 0], ["Gd", "1a", 0, 0, 0.4643], ["Cu", "1b", 0.5, 0.5, 0.2528], ["Fe", "1b", 0.5, 0.5, 0.7072], ["O", "1b", 0.5, 0.5, 0.9404], ["O", "2c", 0.5, 0, 0.273], ["O", "2c", 0.5, 0, 0.6377]]}}, "notes_on_the_results": {"notes": ["Through its 12 O, Ba shares faces with 4 Ba, 2 Gd, 4 Cu and 4 Fe, and corners with 4 Ba and 8 Gd. Through its 8 O, Gd shares faces with 2 Ba, edges with 4 Gd, 4 Cu and 4 Fe, and corners with 8 Ba. Through its 5 O, Cu shares faces with 4 Ba, edges with 4 Gd, and corners with 4 Cu (Cu–O–Cu 170°) and 1 Fe. Through its 5 O, Fe shares faces with 4 Ba, edges with 4 Gd, and corners with 1 Cu and 4 Fe (Fe–O–Fe 151°).", "The formation energy is relative to bcc Ba, ferromagnetic hcp Gd, fcc Cu, Fe's fitted energy and O₂'s fitted energy.", "Occupations of the d shells' natural orbitals, out of 1 for each spin, with U = 2.5 eV on Fe: Fe, majority 1.00 × 3, 0.98 × 2 and minority 0.26 × 2, 0.16 × 2, 0.09.", "The crystal has moments on Cu, which has no U, and in our tests on such compounds the gap in r²SCAN+U was typically a third of HSE06's."]}, "run_times": {"relaxation_and_ground_state": ["The learned potential PET-OMat, first guess at the structure, which DFT may not use (9 atoms): 7 s on 4 vCPUs (AMD EPYC).", "r²SCAN+U single point, 16 runs (spin-polarised): from 7 s (9 atoms, 72 k-points) to 57 s (18 atoms, 144 k-points, light settings) on 4 vCPUs (AMD EPYC), summing to 3.9 min.", "r²SCAN+U single point, 7 runs (18 atoms, spin-polarised): from 9 s (147 k-points, light settings) to 44 s (108 k-points, light settings) on 16 vCPUs, summing to 2.1 min.", "r²SCAN+U search for the lowest filling of the orbitals (9 atoms, 18 k-points, spin-polarised, light settings): 9 s on 4 vCPUs (AMD EPYC).", "r²SCAN+U relaxation, 2 runs (spin-polarised): 16 s (18 atoms, 72 k-points, 6 steps) and 18 s (9 atoms, 294 k-points, 7 steps) on 16 vCPUs (Intel Xeon).", "r²SCAN+U single point with band energies, 2 runs (18 atoms, 200 k-points, spin-polarised): 57 s (bands at 108 k-points) and 90 s (bands at 48 k-points) on 16 vCPUs (Intel Xeon).", "Together these used 99 vCPU-minutes."]}}